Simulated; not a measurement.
{"film": "MoSi2", "face": "tetragonal MoSi₂(110)", "precursor": "MoO2Cl2", "co_reactants": ["SiH2I2"], "about": "A calculated cycle of thermal atomic layer deposition (ALD), in growth on one face of the film itself, so it says nothing of nucleation on another material. Its values are calculated, and use a measurement only where they say so. The precursor and the process may never have been tried, and volatility wasn't calculated. * marks an adsorbed species, (g) a gas and (s) a solid. Formulas show which atoms are joined, and no multiple bonds.", "caveat": "In rev-vdW-DF2's tests of this slab with Cl, CO and an adatom, a finer k-mesh than the energies' moved an energy of adsorption by up to 0.005 eV (0.2%), a wider cell (where the site was the same) by 0.007 eV (0.3%), and more held layers by 0.04 eV (2.1%), where the percentages are of those energies' mean size. The film is taken to be this form of the crystal, though it may grow in another, or be amorphous.", "series": ["Thermal ALD on tetragonal MoSi₂(110) with SiH2I2, in which the metal's precursor changes", "Thermal ALD on tetragonal MoSi₂(110) from MoO2Cl2, in which the co-reactant changes", "Thermal ALD from MoO2Cl2 and SiH2I2, in which the film or its face changes"], "conditions": "MoO2Cl2 at 10 Pa for 2 s, then SiH2I2 at 100 Pa for 10 s, each followed by 5 s in vacuum.", "method": {"slab": "The slab was cut from the crystal at rev-vdW-DF2's lattice (a = 3.215, c = 7.867 Å), and is 6.8 Å thick, with its lowest 50% of atoms held and Mo and Si outermost. In rev-vdW-DF2 its surface energy is 8% above that of the lowest face that was tried, (112), at chemical potentials midway between those of the film's equilibria with its two neighbouring solids.", "dft": "Plane-wave PAW DFT in our DFT code. Each adsorbed fragment and each step was calculated alone on a slab about 11 to 14 Å wide. Learned potentials proposed poses and paths, and rev-vdW-DF2 gave the structures and the adsorbates' harmonic vibrations. r²SCAN+rVV10, optB88-vdW and RPBE are single points on those. optB88-vdW is close kin to rev-vdW-DF2, so their agreement shows little. RPBE has no dispersion, and can leave a molecule unbound on those structures, which acts as a false barrier to its landing, so its kinetics means little for bulky precursors.", "network": "The steps were listed by rule: the loss of each ligand, the scissions of small fragments, chosen transfers of H and of ligands, and the ways to volatile products. A step outside that list may be faster. A metal complex or silane that any of our cycles doses is taken only in the pose in which it lands, even where a step makes it on the face. Some have a form that is lower by 0.2 to about 2 eV, so such a step can be far too slow.", "rates": "Harmonic transition-state theory, on the adsorbates' own modes less a saddle's lowest, with those under 50 cm⁻¹ raised to that, and ideal gases with their full entropy. There's no tunnelling, and equivalent paths count once. Diffusion and a molecule's landing in its adsorbed state are assumed to have no barrier. An atom joins or leaves a solid, with no barrier, as a bare adatom. On a flat face a lone one usually lies well above the solid, so the last ligand may leave more easily at a real step or island. A metal atom can also do so with one of the face's O, as at a kink, and in a further run with one halogen. Either can give etching, which may or may not be real. Where DFT's layers of a compound film's own elements, or of Al or Zn, gather into islands, atoms also pass straight between those and the solids, which can speed etching as well as growth, though a step's values are a lone adatom's. Other atoms first have to leave theirs.", "simulation": "Our own mean-field rate equations, with 15 sites a nm² and nothing fitted to measurements, ran from the clean face for up to 100 cycles. Residues can go on building up for thousands, so even a growth that isn't marked as still changing may later fall, or stop. By-products never return, one with a metal, Si or B but no C or H leaves no faster than its vapour pressure in that functional allows (where it isn't also a reactant, and the calculated solids and 100 Pa of O2 can make it up; RPBE's is often many powers of ten above the others', and can give false etching), and the face keeps its structure. In a cycle, residues stay on top and block the face, and a solid that their chemical potentials favour is only noted. The precursor was also run by itself, on the steps that all its cycles on this face share, and once more with its metal's carbides, nitrides, oxides and phosphides free to grow and one atomic layer of the film within reach. Any carbon of its own can also become graphite, with no barrier, in a third such run, and in no other. In those three its own O, and its N except on a nitride, are crowded as its other fragments are. No other solid has a surface of its own, so the model can miss the growth of an oxide that ends a real window. The cycles ended sooner only where they repeated exactly, or were very slow to integrate. Any others are marked as still changing if their deposit varied by over 5% plus 0.005 atoms a nm² in the last 30, unless they swing. A swing's mean can depend on the time steps. The metal and each calculated compound of the film's two elements can grow, with no barrier to nucleation or to mixing, though a bare metal atom reaches a compound only through its pure solid, and one atomic layer of the earlier film can react in each cycle, or in the whole of a reactant's run by itself. Many windows rest on that depth. Si or B that nothing takes up stays adsorbed, so its dose limits itself by assumption. Bare foreign adatoms that are under 1e-20 a site name no solid, unless the face also holds islands of them, or bare carbon chains. A gas whose solids weren't calculated is assumed to have another halide's vapour pressure: MoOI4 takes MoOBr4's. In rev-vdW-DF2 at 300 °C, 37 pairs of one metal's like chlorides, bromides and iodides, of which at least one was under 100 Pa, differed by a mean 0.8 powers of ten (6% of the free energy of vaporisation), and Mo's and Rh's fluorides by up to 4.", "crowding": "A fragment's binding weakens as in DFT's layers of it, or of one with the same two or more atoms other than H, and steeply beyond the densest, which a small cell can make too sharp for a large ligand. Any other, and NH3, is raised by the layer's spreading pressure times its van der Waals footprint, and if it's volatile by at most its binding. Any attraction in DFT's layers is left out, unless single atoms gather into islands. A gas with a calculated vapour pressure counts as volatile above 1e-4 Pa, a sharp switch that can itself start or stop the growth. Only this cycle's own layers lend their curves, so another cycle on this face may crowd the same fragment differently. A molecule that may lie on top of the layer takes almost no room, so one that evaporates slowly can pile up past a layer. A metal complex's saddle is raised as its reactants are, and any other by the mean of its two sides. There are no hydrogen bonds between unlike species, so NH3 and H2O are hindered too much. In 5678 of our rev-vdW-DF2 calculations of a fragment or a saddle in a layer of another, made after this rule was chosen, the mean rise was 0.52 eV, and 0.80 eV by this rule, whose mean error was 0.50 eV (77% of the rises' mean size). 40% of those layers were of O, CO, Cl or F, and 75% on pure metals. A full layer can jam, since a step's products need their whole size in it, which can give a false lack of growth. Growth can be very sensitive to those sizes: making one residue 7% smaller cut one cycle's a hundredfold, and giving fragments that differ only in H their own sizes, in place of one, moved some onsets by over 200 K, in several functionals alike. The model also assumes that H crowds only H, that bare metal atoms crowd only each other, that a co-reactant's own O, N, halogen, Si, B, Al or Zn species crowd only each other (but for O beside a halide or oxide precursor), and that all the rest crowd each other. In DFT's layers those groups do crowd each other. The assumption stands in for a real layer's defects and for reactions on top of it, so the groups' amounts can add up to more than a real face holds. One further run has a single group."}, "checks_against_measurements": ["This model missed our pass mark against published processes (70% of each outcome right, and temperatures within 50 K, better than guessing their median and 75% in order). So did an earlier version, whose cases guided its changes. It ran at its own doses, on flat faces, and is fitted to no case, but wasn't built blind to any. Growth counted, self-limited or not, at any temperature that the paper tried, unless one foreign solid stayed favoured. The figures are rev-vdW-DF2's. Its new cases are too few for a pass. Of 6 processes that grew the metal, it grew it in 3, but all of those are just old cases with one more dose. In 6 that grew an oxide or a nitride, it grew no metal, but nothing else either. For 7 precursors, its temperatures of decomposition were a mean 219 K from the published ones (42% of the absolute temperature; +162 K with its sign), or 120 K (23%; +40 K) if their carbon can become graphite, against 85 K for guessing their median. Many of the published ones are only upper bounds, and one is disputed. On the old cases, which are no test of the changes, it grew the metal in 19 of the 24 that did (RPBE in 4, and rev-vdW-DF2 in 2 if every adsorbate crowds every other), and wrongly in 3 of the 11 that didn't. It was off by 78 K (16%; +58 K) in 18 lowest reported temperatures of growth, against 47 K for guessing, and by 267 K (50%; +255 K) in 8 of decomposition, or 126 K (24%; +37 K) with graphite, against 86 K. Temperatures outside 50 to 650 °C count as those ends, and without graphite 9 of the 15 precursors didn't decompose below 650 °C. Most of the processes that grew the metal burn the ligands of Ru, Rh or Ir, and none confirms the model's growth from a chloride, or of a silicide or an aluminide.", "The model also missed our pass mark on published processes for Co, Cu, Ni, Pt, W and four nitrides, with no silicide or aluminide among them. They were listed beforehand, but the model was then changed after runs on closely related cycles, and a few weren't calculated. In rev-vdW-DF2 it grew the metal in 13 of 15 that did (7 if every adsorbate crowds every other, and 4 in RPBE), though two of those were only a Cu precursor's own decomposition. The count stayed at 13 until more of nitrogen's steps were added, which made it 14, but that came after these results had been seen, so the gain is no test. It grew the metal in just 2 of 12 more that had been set aside as poorer tests. It grew a conducting nitride in 2 of 10 that did, and only from 450 °C. Of 28 that gave an oxide, another nitride or nothing, it wrongly grew the conductor in 11 (4 with that crowding), and nothing in 14. With O₂ or O₃ as the only co-reactant, all 12 processes of Co, Cu, Ni and W really gave oxides, but it gave the metal in 7. It was off by a mean 122 K (23% of the absolute temperature; +89 K with its sign) in 11 lowest reported temperatures of growth, most of all on the nitrides, against 79 K for guessing their median. In 11 temperatures of decomposition, many only bounds and none on Cu or Ni, it was off by 264 K (51%; +264 K), or 135 K (26%; +84 K) with graphite, against 66 K. Those figures count as 650 °C the 2 that didn't grow below that, and the 7 that didn't decompose (1 with graphite).", "Against the tabulated enthalpies of 26 whole reactions of 12 precursors (halides, carbonyls and RuO₄), for each molecule of precursor, the mean absolute error was 1.57 eV (47% of the mean size) in rev-vdW-DF2, 1.59 (47%) in r²SCAN+rVV10, 1.94 (57%) in optB88-vdW and 1.76 (52%) in RPBE. Every one was too far uphill in every method, so the methods' spread doesn't show this error. VASP repeated three of them in all but RPBE, and was a further 0.05 to 0.36 eV uphill (2% to 13% of the error). In rev-vdW-DF2, 93 differences between them of over 0.3 eV (5.1 on average) were 15% off, and 95% had the right sign. So rev-vdW-DF2 missed our pass mark (0.5 eV and 15%). For 3 that burn two precursors' ligands, the mean absolute error was 5.53 eV (8.9% of the mean size) in rev-vdW-DF2, 4.46 (7.1%) in r²SCAN+rVV10, 5.67 (9.1%) in optB88-vdW and 4.88 (7.8%) in RPBE. So rev-vdW-DF2 missed our pass mark (the same).", "Against 15 barriers of small molecules on Ru, Rh, Ir and NiAl, derived from measurements (three are those of functionals that match molecular beams, one of them RPBE), the mean absolute error was 0.41 eV (46% of the mean size) in rev-vdW-DF2, 0.50 (55%) in r²SCAN+rVV10, 0.35 (39%) in optB88-vdW and 0.16 (18%) in RPBE. On average rev-vdW-DF2 put the 7 from the gas 0.56 eV (77%) too low, the 5 splittings on the surface 0.29 eV (31%) too low and the 3 recombinations 0.28 eV (22%) too high. In rev-vdW-DF2, 29 differences between them of over 0.2 eV (0.87 on average) were 58% off, and 86% had the right sign. So rev-vdW-DF2 missed our pass mark (0.2 eV and 25%, with differences under 50% off and 85% right in sign). RPBE met it. Trends between faces are barely tested. No measured case had a halogen, a precursor or a large ligand, or was on Mo or a silicide.", "Against 9 binding energies of H, O and small molecules on Ru, Rh and Ir, derived from measurements, the mean absolute error was 0.33 eV (29% of the mean size) in rev-vdW-DF2, 0.49 (43%) in r²SCAN+rVV10, 0.33 (29%) in optB88-vdW and 0.29 (25%) in RPBE. In rev-vdW-DF2, all of them were too strong. RPBE's error is mostly that of NH₃ and two alkanes, which it binds too weakly or not at all. In rev-vdW-DF2, 7 differences between them of over 0.2 eV (0.61 on average) were 25% off, and 100% had the right sign. So rev-vdW-DF2 missed our pass mark (0.2 eV and 25%, with differences under 50% off and 85% right in sign). Trends between faces are barely tested. No measured case had a halogen, a precursor or a large ligand, or was on Mo or a compound."], "this_network": {"fragments": 77, "steps": {"with a saddle": 110, "with no saddle on their lowest proposed path": 8, "with an estimated top": 5, "dropped, since a fragment of theirs falls apart by itself": 2}, "layers": 10}, "how_steps_are_given": "Each functional's list is the reaction energy and the barrier (electronic, in eV), and log10 of the rate constant per second at 200, 300 and 400 °C. All are for the bare face, and count from reactants that lie apart, so crowding changes them. A rate is the constant times each reactant's coverage, and a landing's is for one site at its dose's pressure. The bonds and the prefactor are rev-vdW-DF2's, and the prefactor goes with the electronic barrier at 300 °C. The lists of fastest steps rank only scissions, chosen transfers and desorption, and not additions or most other reverse steps, which may be faster.", "cycle": {"simulation": "rev-vdW-DF2's at 525 °C", "outcome": "self-limited growth, with solid SiO2 favoured", "its mean cycle's balance for each Mo atom, to two figures, without traces but with side reactions, which an endless supply of gas can make huge": "1.1 MoO2Cl2(g) + 150 SiH2I2(g) → MoSi2(s) + 0.079 MoO2Cl(g) + 0.064 SiCl4(g) + 1.9 SiI3OH(g) + 0.14 SiI4(g) + 1.7 SiHI3(g) + 0.91 SiCl2(g) + 150 SiI2(g) + 0.12 SiO(g) + 150 H2(g) + 0.84 I2(g) + 0.58 I(g)", "route": "One closed route along that cycle's net flows, for one unit of MoSi2. Others run beside it, so its net reaction needn't be the balance.", "net": {"reaction": "MoO2Cl2(g) + 9 SiH2I2(g) → MoSi2(s) + 2 SiI3OH(g) + 4 SiHI3(g) + SiCl2(g) + 6 H2(g)", "electronic energy, and free energy at 200, 300 and 400 °C with each gas at 1 bar, in eV": {"rev-vdW-DF2": [-3.17, -4.33, -4.57, -4.83], "r²SCAN+rVV10": [-3.12, -4.28, -4.51, -4.77], "optB88-vdW": [-2.56, -3.72, -3.95, -4.21], "RPBE": [-1.76, -2.92, -3.16, -3.42]}, "agreement": "The functionals agree on the sign at 300 °C, where they differ by up to 1.41 eV, or 35% of its mean size.", "by_other_methods": {"about": "Enthalpy at 298 K, partly from measurement. The gases and the solid's free atoms are in each method, in Gaussians, with rev-vdW-DF2's vibrations. The atoms condense by their elements' measured enthalpies of sublimation (CRC Handbook, 2000), and a compound forms from its elements in rev-vdW-DF2. It has no spin–orbit coupling, whose lowering of a heavy atom would put deposition further downhill. No rate or simulation uses it. Against the tabulated enthalpies of 12 reductions of gaseous halides and oxides by H₂, the mean absolute error was 0.46 eV (20% of the mean size) in ωB97M-V, 0.55 (23%) in ωB97M(2) and 0.35 (15%) in CCSD(T). So ωB97M-V missed our pass mark (0.5 eV and 15%). On the 26 reactions by which the slabs' methods were checked, the mean absolute error was 0.72 eV (21% of the mean size) in ωB97M-V, 0.85 (25%) in ωB97M(2) and 0.32 (9.4%) in CCSD(T). On the 3 that burn ligands, the mean absolute error was 1.68 eV (2.7% of the mean size) in ωB97M-V, 1.68 (2.7%) in ωB97M(2) and 0.32 (2.1%) in CCSD(T) (on the 1 that gave a value). No scored case had Rh or Ir.", "enthalpy_at_25_°C_eV": {"CCSD(T)": -4.47, "ωB97M-V": -4.76, "ωB97M(2)": -3.79}}}, "doses": [{"dose": "MoO2Cl2", "sum": "MoO2Cl2(g) + 3 Si* → MoSi2(s) + SiCl2(g) + 2 O*", "steps": [{"step": "MoO2Cl2(g) → MoO2Cl2*", "rev-vdW-DF2": [-3.71, 0.0, 3.8, 3.7, 3.7], "r²SCAN+rVV10": [-3.93, 0.0, 3.8, 3.7, 3.7], "optB88-vdW": [-3.74, 0.0, 3.8, 3.7, 3.7], "RPBE": [-1.93, 0.0, 3.8, 3.7, 3.7]}, {"step": "MoO2Cl2* → MoO2Cl* + Cl*, with no saddle by assumption", "note": "Many starts of MoO2Cl2* fell apart as they relaxed on the learned potential PET-MAD, so the simulation lets it split and rejoin with no saddle, beside any path that has one. DFT didn't test that.", "reaction_energy_eV": {"rev-vdW-DF2": 0.06, "r²SCAN+rVV10": 0.14, "optB88-vdW": 0.08, "RPBE": -0.08}}, {"step": "MoO2Cl* → MoO2* + Cl*", "rev-vdW-DF2": [0.03, 4.3, 5.7, 6.8], "r²SCAN+rVV10": [0.03, 0.91, 3.0, 4.7, 5.9], "optB88-vdW": [0.0, 0.76, 4.6, 6.0, 7.0], "RPBE": [0.0, 0.87, 3.4, 5.0, 6.2], "bonds_at_the_saddle": "Mo–Cl 3.81 Å", "log10_prefactor": 12.7}, {"step": "MoO2* → MoO* + O*", "rev-vdW-DF2": [0.91, 1.41, -2.4, 0.2, 2.0], "r²SCAN+rVV10": [0.89, 1.49, -3.2, -0.5, 1.5], "optB88-vdW": [0.9, 1.4, -2.3, 0.3, 2.1], "RPBE": [0.95, 1.43, -2.7, 0.0, 1.9], "bonds_at_the_saddle": "Mo–O 3.11 Å", "log10_prefactor": 12.6}, {"step": "MoO* → Mo(s) + O*, as at a kink, with no saddle by assumption", "reaction_energy_eV": {"rev-vdW-DF2": -1.71, "r²SCAN+rVV10": -1.83, "optB88-vdW": -1.65, "RPBE": -1.53}}, {"step": "1/2 Mo(s) + Si* → 1/2 MoSi2(s)", "times": "2", "reaction_energy_eV": {"rev-vdW-DF2": -0.36, "r²SCAN+rVV10": -0.43, "optB88-vdW": -0.25, "RPBE": -0.44}}, {"step": "Cl* + Si* → SiCl*", "rev-vdW-DF2": [0.42, 7.7, 8.5, 9.1], "r²SCAN+rVV10": [0.35, 0.54, 6.9, 7.9, 8.6], "optB88-vdW": [0.45, 0.48, 7.5, 8.4, 9.0], "RPBE": [0.19, 0.48, 7.5, 8.4, 9.0], "bonds_at_the_saddle": "Si–Cl 2.66 Å", "log10_prefactor": 12.6}, {"step": "SiCl* + Cl* → SiCl2*", "rev-vdW-DF2": [0.3, 0.42, 7.6, 8.4, 9.0], "r²SCAN+rVV10": [0.27, 0.44, 7.5, 8.3, 8.9], "optB88-vdW": [0.32, 0.44, 7.5, 8.3, 8.8], "RPBE": [0.35, 0.5, 6.8, 7.7, 8.4], "bonds_at_the_saddle": "Cl–Si 2.73 Å", "log10_prefactor": 12.2}, {"step": "SiCl2* → SiCl2(g)", "rev-vdW-DF2": [2.53, 2.53, -8.9, -4.4, -1.3], "r²SCAN+rVV10": [2.92, 2.92, -13.1, -7.8, -4.2], "optB88-vdW": [2.46, 2.46, -8.2, -3.8, -0.8], "RPBE": [1.74, 1.74, -0.6, 2.5, 4.6], "log10_prefactor": 17.8}]}, {"dose": "SiH2I2", "sum": "9 SiH2I2(g) + 2 O* → 2 SiI3OH(g) + 4 SiHI3(g) + 6 H2(g) + 3 Si*", "steps": [{"step": "SiH2I2(g) → SiH2I2*", "times": "9", "rev-vdW-DF2": [-2.84, 0.0, 4.7, 4.6, 4.6], "r²SCAN+rVV10": [-2.76, 0.0, 4.7, 4.6, 4.6], "optB88-vdW": [-2.7, 0.0, 4.7, 4.6, 4.6], "RPBE": [-1.42, 0.0, 4.7, 4.6, 4.6]}, {"step": "SiH2I2* → SiH2I* + I*", "times": "9", "note": "In DFT further bonds parted beyond its top.", "rev-vdW-DF2": [-0.01, 0.17, 10.6, 11.0, 11.2], "r²SCAN+rVV10": [-0.07, 0.16, 10.7, 11.0, 11.3], "optB88-vdW": [-0.14, 0.17, 10.7, 11.0, 11.3], "RPBE": [-0.19, 0.18, 10.6, 10.9, 11.1], "bonds_at_the_saddle": "Si–I 2.96 Å", "log10_prefactor": 12.5}, {"step": "SiH2I* → SiHI* + H*", "times": "9", "rev-vdW-DF2": [0.16, 0.23, 11.0, 11.4, 11.6], "r²SCAN+rVV10": [0.21, 0.24, 10.9, 11.2, 11.5], "optB88-vdW": [0.21, 0.32, 10.0, 10.6, 10.9], "RPBE": [0.29, 0.32, 10.1, 10.6, 10.9], "bonds_at_the_saddle": "Si–H 2.36 Å", "log10_prefactor": 13.4}, {"step": "SiHI* → SiI* + H*", "times": "9", "note": "Its top isn't a converged saddle, but is held where a learned potential's was. In DFT further bonds parted beyond its top.", "rev-vdW-DF2": [-0.14, 0.0, 13.0, 13.0, 12.9], "r²SCAN+rVV10": [-0.15, 0.04, 12.6, 12.6, 12.6], "optB88-vdW": [-0.13, 0.02, 12.8, 12.7, 12.7], "RPBE": [-0.13, 0.06, 12.3, 12.3, 12.4], "log10_prefactor": 13.0}, {"step": "SiI* → Si* + I*", "times": "5", "note": "Its lowest proposed path had no saddle. Any further barrier is the height of a pose on that path over the lowest one.", "rev-vdW-DF2": [-0.36, 0.03, 11.9, 12.0, 12.0], "r²SCAN+rVV10": [-0.42, 0.0, 12.3, 12.2, 12.2], "optB88-vdW": [-0.4, 0.04, 11.8, 11.9, 11.9], "RPBE": [-0.36, 0.08, 11.4, 11.5, 11.6], "log10_prefactor": 12.2}, {"step": "SiI* + I* → SiI2*", "times": "4", "rev-vdW-DF2": [0.23, 0.24, 9.9, 10.4, 10.7], "r²SCAN+rVV10": [0.4, 0.4, 8.3, 9.0, 9.5], "optB88-vdW": [0.27, 0.28, 9.5, 10.0, 10.4], "RPBE": [0.38, 0.39, 8.3, 9.1, 9.6], "bonds_at_the_saddle": "I–Si 3.06 Å", "log10_prefactor": 12.5}, {"step": "SiI2* + I* → SiI3*", "times": "4", "rev-vdW-DF2": [0.27, 0.54, 6.8, 7.8, 8.5], "r²SCAN+rVV10": [0.19, 0.6, 6.2, 7.3, 8.1], "optB88-vdW": [0.27, 0.53, 6.9, 7.9, 8.6], "RPBE": [0.07, 0.56, 6.6, 7.6, 8.4], "bonds_at_the_saddle": "Si–I 2.93 Å", "log10_prefactor": 12.6}, {"step": "SiI3* + H* → SiHI3*, with no saddle by assumption", "times": "4", "note": "Many starts of SiHI3* fell apart as they relaxed on the learned potential PET-MAD, so the simulation lets it split and rejoin with no saddle, beside any path that has one. DFT didn't test that.", "reaction_energy_eV": {"rev-vdW-DF2": 0.11, "r²SCAN+rVV10": 0.06, "optB88-vdW": 0.04, "RPBE": 0.22}}, {"step": "SiHI3* → SiHI3(g)", "times": "4", "rev-vdW-DF2": [3.08, 3.08, -14.5, -9.0, -5.1], "r²SCAN+rVV10": [2.99, 2.99, -13.6, -8.2, -4.4], "optB88-vdW": [3.07, 3.07, -14.5, -8.9, -5.1], "RPBE": [1.42, 1.42, 3.2, 5.6, 7.3], "log10_prefactor": 18.1}, {"step": "2 H* → H2*", "times": "6", "rev-vdW-DF2": [-0.14, 0.15, 11.0, 11.3, 11.5], "r²SCAN+rVV10": [-0.21, 0.1, 11.5, 11.7, 11.8], "optB88-vdW": [-0.1, 0.22, 10.3, 10.7, 11.0], "RPBE": [-0.2, 0.11, 11.4, 11.6, 11.8], "bonds_at_the_saddle": "H–H 1.38 Å", "log10_prefactor": 12.6}, {"step": "H2* → H2(g)", "times": "6", "rev-vdW-DF2": [0.61, 0.61, 8.6, 9.6, 10.3], "r²SCAN+rVV10": [0.69, 0.69, 7.7, 8.9, 9.7], "optB88-vdW": [9.3, 10.1, 10.7], "RPBE": [0.38, 0.38, 11.1, 11.6, 12.0], "log10_prefactor": 15.0}, {"step": "H* + O* → OH*", "times": "2", "rev-vdW-DF2": [0.38, 1.12, 0.7, 2.8, 4.2], "r²SCAN+rVV10": [0.36, 1.14, 0.5, 2.6, 4.1], "optB88-vdW": [0.42, 1.19, 0.0, 2.2, 3.7], "RPBE": [0.28, 1.08, 1.3, 3.2, 4.6], "bonds_at_the_saddle": "O–H 1.36 Å", "log10_prefactor": 12.7}, {"step": "OH* + Si* → SiOH*", "times": "2", "rev-vdW-DF2": [0.03, 5.5, 7.0, 8.0], "r²SCAN+rVV10": [-0.01, 0.93, 4.0, 5.7, 6.9], "optB88-vdW": [0.04, 0.77, 5.7, 7.1, 8.1], "RPBE": [-0.21, 0.73, 6.1, 7.4, 8.4], "bonds_at_the_saddle": "O–Si 2.48 Å", "log10_prefactor": 13.9}, {"step": "SiOH* + I* → SiIOH*", "times": "2", "rev-vdW-DF2": [0.16, 0.16, 10.7, 11.0, 11.2], "r²SCAN+rVV10": [0.26, 0.26, 9.8, 10.3, 10.6], "optB88-vdW": [0.2, 0.2, 10.3, 10.7, 11.0], "RPBE": [0.25, 0.25, 9.8, 10.3, 10.6], "bonds_at_the_saddle": "Si–I 2.91 Å", "log10_prefactor": 12.4}, {"step": "SiIOH* + I* → SiI2OH*", "times": "2", "rev-vdW-DF2": [-0.12, 0.0, 12.5, 12.4, 12.4], "r²SCAN+rVV10": [-0.08, 0.01, 12.1, 12.1, 12.1], "optB88-vdW": [-0.12, 0.0, 12.7, 12.6, 12.6], "RPBE": [-0.02, 0.09, 11.3, 11.5, 11.6], "bonds_at_the_saddle": "Si–I 3.87 Å", "log10_prefactor": 12.4}, {"step": "SiI2OH* + I* → SiI3OH*", "times": "2", "rev-vdW-DF2": [0.93, 1.9, 3.6, 4.8], "r²SCAN+rVV10": [0.8, 0.92, 1.9, 3.6, 4.8], "optB88-vdW": [0.75, 0.88, 2.4, 4.1, 5.2], "RPBE": [0.82, 0.95, 1.7, 3.5, 4.7], "bonds_at_the_saddle": "Si–I 3.46 Å", "log10_prefactor": 11.8}, {"step": "SiI3OH* → SiI3OH(g)", "times": "2", "rev-vdW-DF2": [3.02, 3.02, -13.4, -8.0, -4.2], "r²SCAN+rVV10": [2.9, 2.9, -12.1, -6.9, -3.3], "optB88-vdW": [3.03, 3.03, -13.5, -8.1, -4.3], "RPBE": [1.32, 1.32, 4.7, 6.9, 8.5], "log10_prefactor": 18.6}]}]}, "competing_reactions": {"fastest_steps_of_each_reactant_and_ligand": {"MoO2Cl2*": [{"step": "MoO2Cl2* → MoO2Cl* + Cl*, with no saddle by assumption", "values": "as above"}, {"step": "MoO2Cl2* → MoO2Cl* + Cl*", "rev-vdW-DF2": [0.06, 0.29, 10.2, 10.8, 11.1], "r²SCAN+rVV10": [0.14, 0.37, 9.3, 10.0, 10.5], "optB88-vdW": [0.08, 0.31, 10.0, 10.5, 10.9], "RPBE": [-0.08, 0.27, 10.5, 10.9, 11.3], "bonds_at_the_saddle": "Mo–Cl 3.23 Å", "log10_prefactor": 13.3}, {"step": "MoO2Cl2* → MoOCl2* + O*", "rev-vdW-DF2": [-0.3, 0.36, 9.5, 10.1, 10.6], "r²SCAN+rVV10": [-0.39, 0.31, 9.9, 10.5, 10.9], "optB88-vdW": [-0.31, 0.41, 8.9, 9.6, 10.1], "RPBE": [-0.09, 0.4, 9.0, 9.7, 10.2], "bonds_at_the_saddle": "Mo–O 2.28 Å", "log10_prefactor": 13.2}, {"step": "MoO2Cl2* → MoO2Cl2(g)", "rev-vdW-DF2": [3.71, 3.71, -20.1, -13.4, -8.7], "r²SCAN+rVV10": [3.93, 3.93, -22.6, -15.4, -10.4], "optB88-vdW": [3.74, 3.74, -20.5, -13.7, -9.0], "RPBE": [1.93, 1.93, -1.2, 2.2, 4.6], "log10_prefactor": 19.2}], "SiH2I2*": [{"step": "SiH2I2* → SiH2I* + I*", "values": "as above"}, {"step": "SiH2I2* → SiHI2* + H*", "rev-vdW-DF2": [0.0, 7.1, 8.1, 8.8], "r²SCAN+rVV10": [0.02, 0.6, 6.5, 7.7, 8.5], "optB88-vdW": [-0.05, 0.48, 7.8, 8.7, 9.3], "RPBE": [0.02, 7.0, 8.1, 8.8], "bonds_at_the_saddle": "Si–H 3.36 Å", "log10_prefactor": 12.9}, {"step": "SiH2I2* → SiH2I2(g)", "rev-vdW-DF2": [2.84, 2.84, -13.0, -7.8, -4.2], "r²SCAN+rVV10": [2.76, 2.76, -12.1, -7.0, -3.6], "optB88-vdW": [2.7, 2.7, -11.5, -6.6, -3.1], "RPBE": [1.42, 1.42, 2.1, 4.7, 6.4], "log10_prefactor": 17.2}]}, "the_precursor_alone": {"about": "One dose and purge of the precursor on the clean face at 400 °C, in rev-vdW-DF2's simulation.", "gases_given_off_less_taken_up_per_nm2": {"MoO2Cl2(g)": -9.1, "SiCl4(g)": 4.1, "MoOCl3(g)": 0.54}, "left_on_each_nm2": {"O*": 17, "SiO*": 0.75}, "doubt": "For its gases to leave at 400 °C, the model's crowding has to weaken their binding: MoOCl3's by at least 1.8 eV. On a real face they may stay, or react in another way.", "one_of_its_routes": "1/2 MoSi2(s) + MoO2Cl2(g) → 1/2 Mo3Si(s) + 1/2 SiCl4(g) + 2 O*", "steps": [{"step": "MoO2Cl2(g) → MoO2Cl2*", "values": "as above"}, {"step": "MoO2Cl2* → MoO2Cl* + Cl*, with no saddle by assumption", "values": "as above"}, {"step": "MoO2Cl* → MoO2* + Cl*", "values": "as above"}, {"step": "MoO2* → MoO* + O*", "values": "as above"}, {"step": "MoO* → Mo(s) + O*, as at a kink, with no saddle by assumption", "values": "as above"}, {"step": "3/5 MoSi2(s) → 1/5 Mo3Si(s) + Si*", "times": "5/6", "reaction_energy_eV": {"rev-vdW-DF2": 0.26, "r²SCAN+rVV10": 0.3, "optB88-vdW": 0.15, "RPBE": 0.34}}, {"step": "5/3 Mo(s) + Si* → 1/3 Mo5Si3(s)", "times": "3/5", "reaction_energy_eV": {"rev-vdW-DF2": -0.68, "optB88-vdW": -0.56, "RPBE": -0.77}}, {"step": "3/4 Mo5Si3(s) → 5/4 Mo3Si(s) + Si*", "times": "4/15", "reaction_energy_eV": {"rev-vdW-DF2": 0.4, "r²SCAN+rVV10": 0.45, "optB88-vdW": 0.32, "RPBE": 0.5}}, {"step": "Cl* + Si* → SiCl*", "times": "1/2", "values": "as above"}, {"step": "SiCl* + Cl* → SiCl2*", "times": "1/2", "values": "as above"}, {"step": "SiCl2* + Cl* → SiCl3*", "times": "1/2", "rev-vdW-DF2": [0.19, 0.24, 10.2, 10.6, 10.9], "r²SCAN+rVV10": [0.36, 0.37, 8.8, 9.5, 10.0], "optB88-vdW": [0.2, 0.2, 10.5, 10.9, 11.2], "RPBE": [0.32, 0.32, 9.3, 10.0, 10.4], "bonds_at_the_saddle": "Si–Cl 2.83 Å", "log10_prefactor": 12.7}, {"step": "SiCl3* + Cl* → SiCl4*", "times": "1/2", "rev-vdW-DF2": [0.75, 4.3, 5.7, 6.7], "r²SCAN+rVV10": [0.47, 0.72, 4.6, 5.9, 6.9], "optB88-vdW": [0.45, 0.73, 4.5, 5.9, 6.9], "RPBE": [0.51, 0.75, 4.3, 5.7, 6.7], "bonds_at_the_saddle": "Si–Cl 4.05 Å", "log10_prefactor": 12.3}, {"step": "SiCl4* → SiCl4(g)", "times": "1/2", "rev-vdW-DF2": [1.82, 1.82, -3.1, 0.2, 2.4], "r²SCAN+rVV10": [1.62, 1.62, -0.9, 1.9, 3.9], "optB88-vdW": [1.85, 1.85, -3.3, -0.1, 2.2], "RPBE": [0.37, 0.37, 12.5, 13.0, 13.1], "log10_prefactor": 16.2}]}, "by_thermodynamics": {"about": "Each reactant's most favourable overall reaction by itself or with the film, whatever its rate, among the calculated solids and this network's gases, by rev-vdW-DF2's free energy at 300 °C.", "MoO2Cl2": {"reaction": "3/2 MoSi2(s) + MoO2Cl2(g) → 1/2 Mo5Si3(s) + SiO2(s) + 1/2 SiCl4(g)", "electronic energy, and free energy at 200, 300 and 400 °C with each gas at 1 bar, in eV": {"rev-vdW-DF2": [-4.23, -3.56, -3.43, -3.3], "r²SCAN+rVV10": [-4.87, -4.19, -4.06, -3.94], "optB88-vdW": [-4.54, -3.86, -3.73, -3.61], "RPBE": [-3.18, -2.5, -2.37, -2.25]}, "agreement": "The functionals agree on the sign at 300 °C, where they differ by up to 1.69 eV, or 50% of its mean size."}, "SiH2I2": {"reaction": "SiH2I2(g) → 1/2 Si(s) + 1/2 SiI4(g) + H2(g)", "electronic energy, and free energy at 200, 300 and 400 °C with each gas at 1 bar, in eV": {"rev-vdW-DF2": [-0.11, -0.29, -0.32, -0.35], "r²SCAN+rVV10": [-0.06, -0.24, -0.27, -0.3], "optB88-vdW": [-0.1, -0.27, -0.3, -0.34], "RPBE": [0.06, -0.11, -0.14, -0.17]}, "agreement": "The functionals agree on the sign at 300 °C, where they differ by up to 0.18 eV, or 70% of its mean size."}}, "decomposition_in_the_gas": {"method": "Single points in Gaussian bases in our DFT code, on PBE0-D3(BJ) structures, for the single steps that a search with the learned potential OrbMol-v2 found likeliest. Saddles have transition-state theory's rates, and bonds that break without one a ceiling, from rejoining at every collision. The rates are for 10 Pa of the vapour in 100 Pa of N2, and are forward ones alone, so less is lost where the products rejoin. Surfaces, chains and routes of several steps aren't counted, and can be far faster. Against 5 measured rates of silanes' and aluminium alkyls' eliminations at high pressure, the rates were off by a mean factor of 18.1 in ωB97M-V, 19.8 in PBE0-D3(BJ) and 86.0 in r²SCAN-D4. As free-energy barriers, in ωB97M-V, 8 differences between them of over 0.2 eV (0.68 on average) were 29% off, and 100% had the right sign. So ωB97M-V missed our pass mark (tenfold, with differences under 50% off and 85% right in sign). No transition metal's rate was checked, nor the slowing at low pressure. These rates aren't in the simulation.", "MoO2Cl2": {"fastest_at_400_°C": "MoO2Cl2 → MoO2Cl + Cl", "log10 of a ceiling on the calculated channels' forward rate per second at 200, 300 and 400 °C": {"ωB97M-V": [-27.8, -20.4, -15.4], "PBE0-D3(BJ)": [-28.8, -21.3, -16.1], "r²SCAN-D4": [-30.6, -22.7, -17.2], "ωB97M(2)": [-29.0, -21.4, -16.2], "CCSD(T)": [-27.8, -20.5, -15.4]}}, "SiH2I2": {"fastest_at_400_°C": "SiH2I2 → SiHI + HI", "log10 of the calculated channels' forward rate per second at 200, 300 and 400 °C": {"ωB97M-V": [-13.2, -8.7, -5.7], "PBE0-D3(BJ)": [-14.2, -9.5, -6.2], "r²SCAN-D4": [-14.1, -9.3, -6.1], "ωB97M(2)": [-13.8, -9.3, -6.1], "CCSD(T)": [-13.5, -9.0, -5.8]}}}}, "simulated_growth": {"about": "Simulated every 25 °C. Growth is the metal's atoms a nm² in the last cycle, and counts from 0.15. It's unlimited, as in chemical vapour deposition, if it's over 30 or if a dose of the precursor by itself still deposits over a quarter as much after 200 to 1,900 s of it, on the shared steps, which lack any traps or routes that this cycle's add. That deposit may then still be changing, by tenfold or more. What one reactant deposits otherwise is named at about that share, and etching is a net loss of the metal. Such rates assume an endless supply of gas. Self-limited growth needn't be saturated, since the cycle may clear the residues that stop a reactant by itself. A window is where growth is self-limited, the metal's share of the deposit is within 9 at.% of the film's, the precursor doesn't go on depositing with its residues, and no foreign solid is named. One is named only if it's favoured at the end of every dose (in unlimited growth, of the precursor's), among the elements and the incomplete set of compounds, nearly all binary, that were calculated. The face also has to hold over one atom a nm² of each of its foreign elements, even if only in whole ligands, so a solid may be favoured within a window too. Of several, the one that gains most for each of its atoms is named, though another may be more stable. Where the cycles swing, and no solid passes that test in all of them, one that passes it in over half of them is named. All four functionals put every checked deposition from a halide, a carbonyl or RuO4 too far uphill, by about half of its enthalpy's mean size, so a lack of growth, or etching, may be false even where they agree.", "doubt": "MoO2I2 or SiO leaves as fast as its vapour pressure in the model allows at 550 to 650 °C in rev-vdW-DF2; 100 to 125 and 550 to 650 °C in optB88-vdW; 425 to 550 °C in RPBE. That rate is an upper bound, and the pressure can be several powers of ten off, so any etching, onset or end of growth there is unsure.", "rev-vdW-DF2": {"outcomes": {"50 to 500 °C": "no growth of MoSi2, with solid SiO2 favoured", "525 to 625 °C": "self-limited growth, with solid SiO2 favoured", "650 °C": "self-limited growth, with solid SiO2 favoured; a dose converts or removes nearly all of the main solid within reach, so the amounts may depend on that assumed depth"}, "°C": [100, 150, 200, 250, 300, 350, 400], "Mo in a cycle": [0, 0, 0.0097, 0, 0, 0, 0], "Si in a cycle": [0, 0, 0.019, 0, 0, 0, 0], "Mo from the precursor alone": [0, 0, 0.017, 0.01, 0, 0, 0], "still_changing_in_the_last_cycle": "225 and 500 °C", "earlier_cycles_that_did_grow_where_the_last_doesn't,_if_ten_or_more": {"250 °C": 18}, "where_the_layer_swings_from_cycle_to_cycle_so_that_the_last_ones'_mean_is_given": "525 °C", "at_400_°C_where_the_cycles_give_no_growth": {"left_on_each_nm2": {"O*": 17, "Si*": 12, "SiO*": 0.54}}}, "r²SCAN+rVV10": {"outcomes": {"50 to 650 °C": "no growth of MoSi2, with solid SiO2 favoured"}, "°C": [100, 150, 200, 250, 300, 350, 400], "Mo in a cycle": [0, 0, 0, 0, 0, 0, 0], "Si in a cycle": [0, 0, 0.008, 0, 0, 0, 0], "Mo from the precursor alone": [0, 0, 0.01, 0.026, 0, 0, 0], "still_changing_in_the_last_cycle": "200 °C", "at_400_°C_where_the_cycles_give_no_growth": {"left_on_each_nm2": {"O*": 17, "Si*": 13, "SiO*": 0.21}}}, "optB88-vdW": {"outcomes": {"50 to 525 °C": "no growth of MoSi2, with solid SiO2 favoured", "550 to 650 °C": "self-limited growth, with solid SiO2 favoured"}, "°C": [100, 150, 200, 250, 300, 350, 400], "Mo in a cycle": [0, 0, 0.01, 0, 0, 0, 0], "Si in a cycle": [0, 0, 0.02, 0, 0, 0, 0], "Mo from the precursor alone": [0, 0, 0.026, 0, 0, 0, 0], "still_changing_in_the_last_cycle": "225 °C", "earlier_cycles_that_did_grow_where_the_last_doesn't,_if_ten_or_more": {"250 °C": 11}, "where_the_layer_swings_from_cycle_to_cycle_so_that_the_last_ones'_mean_is_given": "525 °C", "at_400_°C_where_the_cycles_give_no_growth": {"left_on_each_nm2": {"O*": 17, "Si*": 11, "SiO*": 1.0}}}, "RPBE": {"outcomes": {"50 to 250 °C": "no growth of MoSi2, with solid SiO2 favoured", "275 to 475 °C": "self-limited growth, with solid SiO2 favoured", "500 °C": "self-limited growth", "525 to 600 °C": "self-limited growth; a dose converts or removes nearly all of the main solid within reach, so the amounts may depend on that assumed depth", "625 to 650 °C": "etching; a dose converts or removes nearly all of the main solid within reach, so the amounts may depend on that assumed depth"}, "°C": [100, 150, 200, 250, 300, 350, 400], "Mo in a cycle": [0, 0, 0.023, 0.079, 0.69, 2.0, 3.0], "Si in a cycle": [0, 0, 0.045, 0.16, 1.4, 4.1, 5.9], "Mo from the precursor alone": [0, 0, 0.027, 0, 0, 0, -0.033], "still_changing_in_the_last_cycle": "225 °C", "earlier_cycles_that_did_grow_where_the_last_doesn't,_if_ten_or_more": {"225 °C": 17, "250 °C": 13}, "at_250_°C_where_the_cycles_give_no_growth": {"left_on_each_nm2": {"Si*": 13, "O*": 12, "SiO*": 0.23}, "most_limiting_step": "H* + O* → OH*, in the dose and purge of SiH2I2. Its barrier on the bare face is 1.08 eV. Made ten times faster both ways, it raises the growth a few cycles later from 0.079 to 0.14, the most of 16 tried that pile up no residue. Over the last 20 of 200 more cycles the mean growth is 0.17 with that haste, and 0.079 without."}}, "rev-vdW-DF2, if every adsorbate crowds every other": {"50 to 75 °C": "no growth of MoSi2, with solid SiO2 favoured", "100 °C": "no growth of MoSi2", "125 °C": "no growth of MoSi2, with solid SiO2 favoured", "150 to 225 °C": "no growth of MoSi2", "250 to 550 °C": "no growth of MoSi2, with solid SiO2 favoured", "575 to 625 °C": "self-limited growth, with solid SiO2 favoured", "650 °C": "self-limited growth, with solid SiO2 favoured; a dose converts or removes nearly all of the main solid within reach, so the amounts may depend on that assumed depth"}, "rev-vdW-DF2, if a metal atom can join or leave the film with one halogen, as at a kink": {"50 to 500 °C": "no growth of MoSi2, with solid SiO2 favoured", "525 to 625 °C": "self-limited growth, with solid SiO2 favoured", "650 °C": "self-limited growth, with solid SiO2 favoured; a dose converts or removes nearly all of the main solid within reach, so the amounts may depend on that assumed depth"}}, "one_simulated_cycle": {"about": "The mean of the last 44 of the 100 cycles, which swing, of rev-vdW-DF2's simulation at 525 °C, on each nm². Only the largest amounts are given.", "doses": [{"dose": "MoO2Cl2", "gases_given_off_less_taken_up": {"MoO2Cl2(g)": -0.26, "SiCl2(g)": 0.22, "MoO2Cl(g)": 0.019, "SiCl4(g)": 0.015, "SiO(g)": 0.009}, "left_after_its_purge": {"O*": 17, "Si*": 12, "SiO*": 0.66}, "change_in_solids": {"MoSi2(s)": 0.24}}, {"dose": "SiH2I2", "gases_given_off_less_taken_up": {"SiH2I2(g)": -37, "H2(g)": 37, "SiI2(g)": 35, "SiHI3(g)": 0.41, "I2(g)": 0.2, "I(g)": 0.14}, "left_after_its_purge": {"O*": 17, "Si*": 13, "SiO*": 0.17}, "change_in_solids": {}}]}, "simulated_window_up_to_400_°C": {"rev-vdW-DF2": "none", "r²SCAN+rVV10": "none", "optB88-vdW": "none", "RPBE": "none", "agreement": "No functional has one.", "rev-vdW-DF2, if every adsorbate crowds every other": "none", "rev-vdW-DF2, if a metal atom can join or leave the film with one halogen, as at a kink": "none", "self-limited growth, without the window's other conditions": {"rev-vdW-DF2": "none", "r²SCAN+rVV10": "none", "optB88-vdW": "none", "RPBE": "275 to 400 °C"}}}